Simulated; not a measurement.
{"formula": "V5O12", "space_group": "C2", "property": "electronic permittivity and Born charges", "method": {"name": "HSE06 perturbation theory, with the ions held, on the structure from r²SCAN+U (U = 1 eV on V), in its magnetic order", "program": "dft", "known_error": "In our tests of HSE06 on 15 magnetic insulators, beside four in which it gave no value or didn't finish, the electronic permittivity was typically 6% from the measured one, and no crystal's mean error was much over 10%, except in two compounds of Eu, whose values were 20 and 51% too high."}, "notes": ["The indices and the reflectance, at normal incidence, hold well below the gap and above the vibrations, and the polarisability is by Clausius and Mossotti's relation. A single permittivity is a mean over directions, and the single index and the reflectance follow from the mean electronic permittivity. The principal indices are listed lowest first, and the birefringence is their spread.", "Tensors have x along a and y in the plane of a and b, and a Born tensor is that of the atom at its site's listed position, with a row for each direction of the field. An element's sites are numbered in the structure's order.", "The structure's stability wasn't tested in HSE06.", "The remaining notes are on the crystal's structure and ground state.", "r²SCAN+U can choose the wrong magnetic order, or give one to a crystal that really has none.", "A U can give moments to a compound with one d electron that really has none, as it does the metal SrVO₃, and VO₂, whose ions really pair."], "caution": "Some of these results are doubtful; see the notes after them.", "values": {"electronic_permittivity": 4.29, "refractive_index": 2.07, "principal_refractive_indices": [2.0, 2.019, 2.19], "birefringence": 0.19, "reflectance_below_the_gap": 0.122, "electronic_polarisability_Å3_per_formula_unit": 29.6, "electronic_permittivity_tensor": [[4.08, 0, 0.03], [0, 4.0, 0], [0.03, 0, 4.79]], "born_charges_e": [{"site": "V1", "mean": 6.88, "tensor": [[7.37, 0, 2.38], [0, 5.89, 0], [0.83, 0, 7.38]]}, {"site": "V2", "mean": 5.0, "tensor": [[4.68, -1.39, -0.94], [-1.16, 4.77, -0.03], [-1.19, -0.56, 5.55]]}, {"site": "V3", "mean": 4.93, "tensor": [[3.95, -0.05, -0.36], [-0.76, 4.0, -0.41], [0.71, 0.1, 6.82]]}, {"site": "O1", "mean": -2.68, "tensor": [[-2.67, 0.07, -2.24], [-0.44, -0.89, -0.71], [-2.24, 0.15, -4.48]]}, {"site": "O2", "mean": -2.03, "tensor": [[-4.01, -1.03, -0.33], [-1.57, -1.31, -0.01], [0.05, 0.05, -0.78]]}, {"site": "O3", "mean": -2.31, "tensor": [[-1.6, 0.93, 1.49], [0.74, -1.49, -1.54], [1.09, -1.81, -3.84]]}, {"site": "O4", "mean": -2.45, "tensor": [[-2.29, 2.65, 0], [1.86, -4.19, -0.03], [-0.05, 0.3, -0.85]]}, {"site": "O5", "mean": -2.68, "tensor": [[-1.16, -0.61, 1.19], [-0.5, -1.52, 1.57], [1.34, 2.56, -5.37]]}, {"site": "O6", "mean": -1.21, "tensor": [[-0.57, -0.57, 0], [-0.17, -2.32, -0.06], [-0.11, -0.73, -0.74]]}]}, "structure": {"cell": {"a": 10.032, "b": 8.586, "c": 5.86, "beta": 110.25}, "sites": [["V", "2a", 0, 0, 0], ["V", "4c", 0.2001, 0.6615, 0.9807], ["V", "4c", 0.2191, 0.4819, 0.5066], ["O", "4c", 0.0999, 0.9939, 0.3267], ["O", "4c", 0.1244, 0.1659, 0.9512], ["O", "4c", 0.1329, 0.567, 0.6968], ["O", "4c", 0.1332, 0.8423, 0.9565], ["O", "4c", 0.1575, 0.5576, 0.2036], ["O", "4c", 0.1818, 0.302, 0.4836]], "relaxed_in": "r²SCAN+U (U = 1 eV on V)", "starting_structure": "a calculated one from the Alexandria database"}, "ground_state": {"method": "r²SCAN+U", "program": "dft", "energy_above_hull_meV_per_atom": 50, "magnetic_order": "antiferromagnetic"}, "notes_on_the_results": {"notes": ["Where the gap without exact exchange is narrow or closed, as it is here, HSE06's electronic permittivity can be far off.", "The remaining notes are on the crystal's structure and ground state.", "Another structure of this formula, one from the Materials Project in space group P2_1/c, lies 21 meV per atom below the crystal."]}, "run_times": {"this_property": ["HSE06 single point (34 atoms, 20 k-points, spin-polarised): 22 min on 16 vCPUs (AMD EPYC).", "HSE06 DFPT permittivity and Born charges with their ground state (34 atoms, 20 k-points, spin-polarised): 2.3 h on 32 vCPUs (AMD EPYC).", "Together these used 79 vCPU-hours."]}}